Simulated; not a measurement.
{"formula": "Sr2GaGeP", "space_group": "P2_1/m", "property": "Bader charges", "method": {"name": "r²SCAN+rVV10, with Bader's analysis of the density", "program": "our DFT code", "known_error": "In our tests on over 100 crystals, our DFT code's and VASP's mean charges of an element differed by 0.01 e in the median, and by about 0.3 e at most, in perchlorates, where our DFT code's match a calculation with all the electrons."}, "notes": ["A Bader charge is not an oxidation state: in a salt it's usually smaller, and in an alloy it also counts how the atoms share the space.", "Our own script averages the atoms' charges, and gives any maximum of the density on a bond between two like atoms of a non-metal or metalloid to those atoms."], "caution": "The crystal's structure or ground state is in some doubt; see the notes after the results.", "structure": {"cell": {"a": 7.449, "b": 4.237, "c": 9.319, "beta": 107.41}, "sites": [["Sr", "2e", 0.1858, 0.25, 0.4024], ["Sr", "2e", 0.2316, 0.25, 0.9653], ["Ga", "2e", 0.5038, 0.25, 0.7346], ["Ge", "2e", 0.6855, 0.25, 0.301], ["P", "2e", 0.8239, 0.25, 0.8232]], "relaxed_in": "r²SCAN+rVV10", "starting_structure": "a calculated one, made by putting other elements into a structure from the Materials Project or the Crystallography Open Database and relaxing it with the learned potential PET-OMat"}, "values": {"mean_charges_e": {"Sr": 1.42, "Ga": 0.06, "Ge": -1.26, "P": -1.63}, "mean_basin_volumes_Å3": {"Sr": 21.0, "Ga": 23.1, "Ge": 41.0, "P": 34.3}}, "ground_state": {"method": "r²SCAN+rVV10", "program": "our DFT code", "energy_above_hull_meV_per_atom": 47, "magnetic_order": "none"}, "notes_on_the_results": {"notes": ["The remaining notes are on the crystal's structure and ground state.", "In r²SCAN+rVV10, a gap as narrow as this crystal's is often half the real one, or less."]}, "run_times": {"this_property": ["Our DFT code, r²SCAN+rVV10 single point with Bader charges (10 atoms, 144 k-points): 10 s on 16 vCPUs (AMD EPYC)."]}}